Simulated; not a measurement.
{"material": "amorphous Ta₀.₈Zr₀.₂O₂.₄ on Si", "family": "amorphous insulators on silicon, germanium and other cubic channels", "design": {"channel": "Si", "host": "Ta", "guest": "Zr", "share": 0.2, "nitrogen": 0}, "what": "one periodic stack of amorphous Ta₀.₈Zr₀.₂O₂.₄ and Si(001), with two interfaces", "formula": "Ta24Zr6O88Si88", "method": "A stack is periodic, with two abrupt interfaces on Si(001), and has no native oxide, interlayer, hydrogen or fixed charge. The insulator has just enough extra anions to take the electrons of the faces' cut bonds. The insulator was melted and quenched between the faces by the learned potential PET-MAD, with every mass set to 25 u, under restraints that keep the channel whole, its back bonds free of anions, the anions apart and the film unpolarised. Then r²SCAN relaxed it for up to about eight steps at one k-point, with the channel's inner planes held, and lined up the two sides by the potentials at their atoms. The insulator's edges are medians over 6 cells of the glass alone, which PET-MAD quenched and r²SCAN relaxed. They are from PBE0 with 1/ε∞ of exact exchange, in one snapshot of PET-MAD's zero-point and 300 K vibrations. The channel's edges are HSE06's at r²SCAN's lattice, with the valence edge raised as spin–orbit coupling raises r²SCAN's. The code is our DFT code, but for the channel's lattice and spin–orbit shift and the glass's ε∞, which are VASP's.", "check_against_measurements": {"summary": "This method failed its check, against internal photoemission from one group on 12 channels and photoemission from seven groups on silicon. Between channels, a change in the insulator's conduction edge over the channel's valence edge was 0.68 eV off (root mean square), where 0.5 was allowed and predicting no change gives 0.70. A change of insulator was 0.69 eV off for electrons, against 0.64, and 0.87 for holes, against 0.92. Without silica, both were about twice as far off as predicting no change. Against internal photoemission, the conduction edges of insulators other than silica lay 0.5 eV too low on silicon, on average, and 0.5 eV too high on germanium. Barriers for holes were 0.7 eV too high on average, and Al₂O₃'s and HfO₂'s on silicon 0.9 to 2.3 eV too high. Nine of the alloy channels weren't compared, SiGe among them. The channel's gap, which the barrier for electrons subtracts, is unchecked, as are the density, the permittivity and the bonds.", "properties": {}}, "caveats": ["The potential feels no long-range field, and it sets where the ions near the interface end up, and so the interface's dipole. Melting eight pairs again in r²SCAN moved their mean barriers by up to 0.7 eV, and the standard errors leave that out.", "A stack has a gap if r²SCAN gives it over 0.3 eV at its one k-point. The others are averaged in, and the mean is unsound if they are the majority.", "By our own rule, a cell is partly crystallised if its cations' strongest Bragg peak is over half a perfect crystal's. Glassy ones have 0.15 to 0.4 of it, and some lie between.", "The hybrid's gaps of these glasses can miss those of real films by about 2 eV either way. Silica's is 9.9 eV against a measured 8.9 (Afanas'ev and Stesmans, 2000)."], "against_photoemission": "This very pair wasn't compared. In the check's Ta₂O₅ on Si, the barrier for holes is 0.53 eV above one group's measured value. This design may miss by another amount.", "this_stack": {"electron_barrier_ev": 0.415, "hole_barrier_ev": 4.031, "r2scan_gap_at_one_k_point_ev": 0.77}, "mean_of_all_stacks": {"electron_barrier_ev": 0.73, "hole_barrier_ev": 3.716, "percent_with_a_gap": 100.0}, "partly_crystallised": false, "strongest_bragg_peak_of_the_cations": 0.279, "mean_atom_of_the_channel_faces": {"bonds_to_insulator_anions": 2.0, "bonds_to_insulator_cations": 0.0, "bonds_along_the_face": 0.0, "share_with_under_four_bonds": 0.0}, "largest_force_left_ev_angstrom": 0.124, "quench_ps": 13.8, "structure_from_learned_potential": {"lattice_angstrom": [[10.88, 0.0, 0.0], [0.0, 10.88, 0.0], [0.0, 0.0, 31.707]], "sites_fractional": [["Si", 0.0237, 0.0103, 0.4281], ["Si", 0.2316, 0.2129, 0.4289], ["Si", 0.967, 0.4811, 0.4325], ["Si", 0.2597, 0.779, 0.4308], ["Si", 0.4679, 0.9807, 0.4278], ["Si", 0.7597, 0.277, 0.4283], ["Si", 0.5231, 0.5076, 0.4273], ["Si", 0.7271, 0.7067, 0.4359], ["Si", 0.1221, 0.3728, 0.3922], ["Si", 0.3686, 0.1171, 0.3815], ["Si", 0.1271, 0.8761, 0.3822], ["Si", 0.3727, 0.6267, 0.3909], ["Si", 0.6303, 0.3799, 0.3808], ["Si", 0.8721, 0.1233, 0.3901], ["Si", 0.6232, 0.8647, 0.3928], ["Si", 0.8667, 0.6177, 0.3857], ["Si", 0.9986, 0.2493, 0.3457], ["Si", 0.2472, 0.9971, 0.3392], ["Si", 0.9958, 0.7468, 0.3439], ["Si", 0.2483, 0.4983, 0.347], ["Si", 0.4985, 0.2491, 0.3428], ["Si", 0.7473, 0.995, 0.3471], ["Si", 0.4987, 0.7481, 0.3455], ["Si", 0.7515, 0.5018, 0.3395], ["Si", 0.125, 0.125, 0.3002], ["Si", 0.375, 0.375, 0.3002], ["Si", 0.125, 0.625, 0.3002], ["Si", 0.375, 0.875, 0.3002], ["Si", 0.625, 0.125, 0.3002], ["Si", 0.875, 0.375, 0.3002], ["Si", 0.625, 0.625, 0.3002], ["Si", 0.875, 0.875, 0.3002], ["Si", 0.0, 0.0, 0.2573], ["Si", 0.25, 0.25, 0.2573], ["Si", 0.0, 0.5, 0.2573], ["Si", 0.25, 0.75, 0.2573], ["Si", 0.5, 0.0, 0.2573], ["Si", 0.75, 0.25, 0.2573], ["Si", 0.5, 0.5, 0.2573], ["Si", 0.75, 0.75, 0.2573], ["Si", 0.125, 0.375, 0.2145], ["Si", 0.375, 0.125, 0.2145], ["Si", 0.125, 0.875, 0.2145], ["Si", 0.375, 0.625, 0.2145], ["Si", 0.625, 0.375, 0.2145], ["Si", 0.875, 0.125, 0.2145], ["Si", 0.625, 0.875, 0.2145], ["Si", 0.875, 0.625, 0.2145], ["Si", 0.0, 0.25, 0.1716], ["Si", 0.25, 0.0, 0.1716], ["Si", 0.0, 0.75, 0.1716], ["Si", 0.25, 0.5, 0.1716], ["Si", 0.5, 0.25, 0.1716], ["Si", 0.75, 0.0, 0.1716], ["Si", 0.5, 0.75, 0.1716], ["Si", 0.75, 0.5, 0.1716], ["Si", 0.125, 0.125, 0.1287], ["Si", 0.375, 0.375, 0.1287], ["Si", 0.125, 0.625, 0.1287], ["Si", 0.375, 0.875, 0.1287], ["Si", 0.625, 0.125, 0.1287], ["Si", 0.875, 0.375, 0.1287], ["Si", 0.625, 0.625, 0.1287], ["Si", 0.875, 0.875, 0.1287], ["Si", 0.9978, 0.0031, 0.087], ["Si", 0.2559, 0.2439, 0.0855], ["Si", 0.0015, 0.4997, 0.0851], ["Si", 0.2477, 0.7513, 0.0851], ["Si", 0.4964, 0.0009, 0.0852], ["Si", 0.7463, 0.2537, 0.085], ["Si", 0.4991, 0.5, 0.0841], ["Si", 0.7547, 0.7449, 0.0885], ["Si", 0.1303, 0.3709, 0.0448], ["Si", 0.3725, 0.1162, 0.038], ["Si", 0.1273, 0.8855, 0.0455], ["Si", 0.3699, 0.6256, 0.041], ["Si", 0.6276, 0.3772, 0.0393], ["Si", 0.8692, 0.1258, 0.044], ["Si", 0.6242, 0.8665, 0.049], ["Si", 0.8794, 0.6299, 0.0429], ["Si", 0.0215, 0.2268, 0.0052], ["Si", 0.2363, 0.0474, 0.981], ["Si", 0.9812, 0.7862, 0.0038], ["Si", 0.2708, 0.4725, 0.9999], ["Si", 0.4818, 0.267, 0.9977], ["Si", 0.7612, 0.9716, 0.0074], ["Si", 0.5216, 0.7336, 0.0034], ["Si", 0.7319, 0.5338, 0.9998], ["O", 0.1736, 0.7463, 0.4705], ["O", 0.8058, 0.7384, 0.4774], ["O", 0.5687, 0.2075, 0.8694], ["O", 0.984, 0.9961, 0.7805], ["O", 0.6258, 0.1133, 0.6923], ["O", 0.7964, 0.3151, 0.8693], ["O", 0.1841, 0.1625, 0.7783], ["O", 0.8649, 0.3747, 0.4453], ["O", 0.6645, 0.2425, 0.4656], ["O", 0.8384, 0.4814, 0.6414], ["O", 0.63, 0.4975, 0.8275], ["O", 0.2712, 0.3166, 0.881], ["O", 0.3596, 0.4309, 0.7165], ["Ta", 0.2382, 0.5438, 0.7054], ["O", 0.0305, 0.4309, 0.8901], ["Zr", 0.9081, 0.9998, 0.8463], ["O", 0.0308, 0.9704, 0.6124], ["O", 0.9946, 0.7829, 0.5526], ["Ta", 0.8524, 0.9116, 0.7492], ["O", 0.7883, 0.0205, 0.6347], ["O", 0.6776, 0.9367, 0.7455], ["O", 0.7933, 0.5021, 0.9545], ["O", 0.6074, 0.4482, 0.7425], ["O", 0.4798, 0.8017, 0.9591], ["Ta", 0.1389, 0.8134, 0.9144], ["Zr", 0.9937, 0.7493, 0.4901], ["Ta", 0.948, 0.0872, 0.644], ["O", 0.0862, 0.1488, 0.6786], ["O", 0.9926, 0.3002, 0.9625], ["O", 0.3127, 0.1101, 0.8495], ["O", 0.6726, 0.2106, 0.5992], ["Ta", 0.6022, 0.7438, 0.6224], ["Ta", 0.9773, 0.4209, 0.7728], ["O", 0.1337, 0.6563, 0.8897], ["Ta", 0.7345, 0.5333, 0.779], ["O", 0.2208, 0.5382, 0.6496], ["O", 0.1014, 0.3734, 0.8118], ["O", 0.8013, 0.8722, 0.8095], ["O", 0.583, 0.2092, 0.7765], ["Ta", 0.6188, 0.076, 0.6351], ["O", 0.6715, 0.0123, 0.9682], ["Zr", 0.3409, 0.5751, 0.5937], ["O", 0.7093, 0.7145, 0.6667], ["Ta", 0.4651, 0.5701, 0.8373], ["O", 0.9046, 0.7727, 0.7239], ["O", 0.2161, 0.9177, 0.9564], ["O", 0.9815, 0.2614, 0.7464], ["Ta", 0.4917, 0.2403, 0.4857], ["O", 0.4643, 0.1608, 0.6263], ["Zr", 0.8775, 0.3737, 0.9228], ["O", 0.7873, 0.1152, 0.813], ["Ta", 0.0642, 0.1111, 0.7366], ["O", 0.422, 0.4024, 0.804], ["O", 0.4728, 0.4092, 0.4608], ["Ta", 0.2829, 0.8693, 0.696], ["O", 0.3777, 0.3723, 0.9893], ["O", 0.5994, 0.8506, 0.858], ["O", 0.4957, 0.652, 0.8879], ["O", 0.7976, 0.3524, 0.7856], ["Ta", 0.4898, 0.2873, 0.5844], ["O", 0.5664, 0.3559, 0.5304], ["O", 0.9084, 0.032, 0.7066], ["O", 0.8677, 0.8781, 0.9897], ["O", 0.8954, 0.5462, 0.8062], ["Ta", 0.1744, 0.2205, 0.8342], ["O", 0.4603, 0.5914, 0.5468], ["Ta", 0.522, 0.0654, 0.7394], ["O", 0.4536, 0.6684, 0.6346], ["O", 0.4349, 0.9481, 0.7013], ["O", 0.6875, 0.6965, 0.77], ["O", 0.124, 0.1151, 0.4433], ["Ta", 0.6119, 0.8369, 0.7996], ["O", 0.4775, 0.7071, 0.8031], ["O", 0.9986, 0.7044, 0.642], ["O", 0.6221, 0.6311, 0.9886], ["O", 0.0295, 0.8981, 0.8817], ["Ta", 0.3952, 0.1724, 0.8969], ["O", 0.9983, 0.567, 0.4724], ["O", 0.1051, 0.1086, 0.9918], ["O", 0.3075, 0.8297, 0.8866], ["O", 0.6239, 0.599, 0.4557], ["O", 0.6092, 0.4315, 0.6018], ["Ta", 0.4753, 0.3449, 0.7537], ["O", 0.3193, 0.2385, 0.4694], ["O", 0.4897, 0.9595, 0.7872], ["O", 0.9809, 0.9213, 0.4659], ["Ta", 0.6661, 0.1228, 0.9226], ["O", 0.4864, 0.0134, 0.9066], ["Ta", 0.1867, 0.4909, 0.8941], ["O", 0.3545, 0.3892, 0.5916], ["O", 0.3683, 0.8772, 0.4442], ["O", 0.5683, 0.9136, 0.6176], ["O", 0.9073, 0.2366, 0.6173], ["O", 0.2854, 0.7071, 0.7194], ["Zr", 0.6263, 0.5307, 0.5355], ["O", 0.4458, 0.1765, 0.5406], ["O", 0.8527, 0.513, 0.7293], ["O", 0.8023, 0.4424, 0.5519], ["Ta", 0.0838, 0.7953, 0.6027], ["O", 0.2264, 0.5068, 0.9514], ["O", 0.0431, 0.7445, 0.9591], ["Zr", 0.8666, 0.6269, 0.6795], ["O", 0.7844, 0.037, 0.8907], ["O", 0.2888, 0.133, 0.941], ["Ta", 0.4698, 0.8325, 0.9013], ["O", 0.5055, 0.0708, 0.4662], ["O", 0.5134, 0.223, 0.9484], ["Ta", 0.781, 0.3672, 0.6023], ["O", 0.2255, 0.8558, 0.6425], ["O", 0.0928, 0.503, 0.7336], ["O", 0.6763, 0.6783, 0.576], ["O", 0.1719, 0.9587, 0.7253], ["O", 0.0395, 0.1419, 0.854], ["O", 0.4044, 0.1886, 0.7305], ["Ta", 0.7054, 0.2532, 0.825], ["O", 0.2076, 0.6927, 0.5802], ["O", 0.2991, 0.5428, 0.8501], ["O", 0.7595, 0.2389, 0.9471]]}, "structure_after_r2scan": {"lattice_angstrom": [[10.88, 0.0, 0.0], [0.0, 10.88, 0.0], [0.0, 0.0, 31.707]], "sites_fractional": [["Si", 0.0331, 0.0197, 0.4292], ["Si", 0.238, 0.2224, 0.4269], ["Si", 0.9678, 0.4875, 0.4314], ["Si", 0.2637, 0.784, 0.4303], ["Si", 0.469, 0.9864, 0.4273], ["Si", 0.7627, 0.2812, 0.4288], ["Si", 0.5286, 0.5155, 0.4251], ["Si", 0.7359, 0.7213, 0.431], ["Si", 0.1229, 0.3778, 0.392], ["Si", 0.37, 0.1202, 0.3808], ["Si", 0.1294, 0.8813, 0.3829], ["Si", 0.3728, 0.6297, 0.391], ["Si", 0.6311, 0.3792, 0.3808], ["Si", 0.8761, 0.1273, 0.3916], ["Si", 0.6248, 0.8738, 0.3917], ["Si", 0.8704, 0.6216, 0.3838], ["Si", 0.0002, 0.2516, 0.3458], ["Si", 0.2489, 0.9987, 0.3388], ["Si", 1.0, 0.7509, 0.3434], ["Si", 0.2494, 0.5001, 0.3464], ["Si", 0.4998, 0.25, 0.3421], ["Si", 0.7512, 0.0001, 0.3467], ["Si", 0.5007, 0.7507, 0.3454], ["Si", 0.7523, 0.5026, 0.3392], ["Si", 0.125, 0.125, 0.3002], ["Si", 0.375, 0.375, 0.3002], ["Si", 0.125, 0.625, 0.3002], ["Si", 0.375, 0.875, 0.3002], ["Si", 0.625, 0.125, 0.3002], ["Si", 0.875, 0.375, 0.3002], ["Si", 0.625, 0.625, 0.3002], ["Si", 0.875, 0.875, 0.3002], ["Si", 0.0, 0.0, 0.2573], ["Si", 0.25, 0.25, 0.2573], ["Si", 0.0, 0.5, 0.2573], ["Si", 0.25, 0.75, 0.2573], ["Si", 0.5, 0.0, 0.2573], ["Si", 0.75, 0.25, 0.2573], ["Si", 0.5, 0.5, 0.2573], ["Si", 0.75, 0.75, 0.2573], ["Si", 0.125, 0.375, 0.2145], ["Si", 0.375, 0.125, 0.2145], ["Si", 0.125, 0.875, 0.2145], ["Si", 0.375, 0.625, 0.2145], ["Si", 0.625, 0.375, 0.2145], ["Si", 0.875, 0.125, 0.2145], ["Si", 0.625, 0.875, 0.2145], ["Si", 0.875, 0.625, 0.2145], ["Si", 0.0, 0.25, 0.1716], ["Si", 0.25, 0.0, 0.1716], ["Si", 0.0, 0.75, 0.1716], ["Si", 0.25, 0.5, 0.1716], ["Si", 0.5, 0.25, 0.1716], ["Si", 0.75, 0.0, 0.1716], ["Si", 0.5, 0.75, 0.1716], ["Si", 0.75, 0.5, 0.1716], ["Si", 0.125, 0.125, 0.1287], ["Si", 0.375, 0.375, 0.1287], ["Si", 0.125, 0.625, 0.1287], ["Si", 0.375, 0.875, 0.1287], ["Si", 0.625, 0.125, 0.1287], ["Si", 0.875, 0.375, 0.1287], ["Si", 0.625, 0.625, 0.1287], ["Si", 0.875, 0.875, 0.1287], ["Si", 0.9945, 0.0048, 0.0875], ["Si", 0.2565, 0.2448, 0.0849], ["Si", 0.002, 0.4992, 0.0847], ["Si", 0.25, 0.748, 0.0855], ["Si", 0.4968, 0.0017, 0.0852], ["Si", 0.7466, 0.2539, 0.0847], ["Si", 0.5004, 0.4992, 0.0835], ["Si", 0.754, 0.7459, 0.0877], ["Si", 0.1302, 0.3718, 0.0433], ["Si", 0.3752, 0.1167, 0.037], ["Si", 0.1193, 0.8766, 0.0476], ["Si", 0.3731, 0.6275, 0.0397], ["Si", 0.6277, 0.3754, 0.0377], ["Si", 0.8707, 0.1287, 0.0429], ["Si", 0.6251, 0.8701, 0.0478], ["Si", 0.878, 0.6278, 0.0421], ["Si", 0.0255, 0.2252, 0.0031], ["Si", 0.2159, 0.0064, 0.0006], ["Si", 0.9756, 0.7846, 0.0028], ["Si", 0.2737, 0.4735, 0.9995], ["Si", 0.4809, 0.2669, 0.9956], ["Si", 0.7618, 0.9764, 0.0061], ["Si", 0.5269, 0.735, 0.0019], ["Si", 0.7328, 0.5322, 0.999], ["O", 0.1787, 0.7495, 0.4702], ["O", 0.8142, 0.7531, 0.4726], ["O", 0.5992, 0.2131, 0.8652], ["O", 0.9983, 0.0047, 0.7766], ["O", 0.646, 0.12, 0.6864], ["O", 0.819, 0.3368, 0.8626], ["O", 0.1964, 0.1816, 0.7733], ["O", 0.8639, 0.3834, 0.4455], ["O", 0.6713, 0.2476, 0.4679], ["O", 0.8594, 0.4876, 0.6331], ["O", 0.6399, 0.5098, 0.8228], ["O", 0.2745, 0.3316, 0.8787], ["O", 0.3545, 0.4448, 0.7188], ["Ta", 0.2409, 0.5584, 0.7014], ["O", 0.0416, 0.4433, 0.8886], ["Zr", 0.9219, 0.0096, 0.8434], ["O", 0.0495, 0.9834, 0.6071], ["O", 0.0021, 0.7868, 0.552], ["Ta", 0.8664, 0.9185, 0.7451], ["O", 0.8073, 0.0163, 0.6331], ["O", 0.6949, 0.9499, 0.7411], ["O", 0.8002, 0.5029, 0.9542], ["O", 0.6063, 0.4619, 0.7381], ["O", 0.4884, 0.8058, 0.9573], ["Ta", 0.1461, 0.8257, 0.9154], ["Zr", 0.999, 0.7567, 0.4888], ["Ta", 0.9631, 0.094, 0.6403], ["O", 0.0992, 0.1573, 0.6752], ["O", 0.9953, 0.2948, 0.9595], ["O", 0.3184, 0.1279, 0.8449], ["O", 0.6861, 0.1957, 0.5903], ["Ta", 0.6212, 0.7442, 0.6085], ["Ta", 0.9829, 0.4324, 0.7667], ["O", 0.1468, 0.6706, 0.8895], ["Ta", 0.7396, 0.5446, 0.7727], ["O", 0.2385, 0.5492, 0.6454], ["O", 0.1065, 0.3898, 0.8053], ["O", 0.8135, 0.8832, 0.8059], ["O", 0.5982, 0.222, 0.7717], ["Ta", 0.639, 0.072, 0.6285], ["O", 0.6783, 0.0212, 0.9659], ["Zr", 0.3502, 0.5802, 0.5882], ["O", 0.7318, 0.7161, 0.652], ["Ta", 0.4759, 0.5819, 0.835], ["O", 0.9118, 0.7784, 0.7188], ["O", 0.2297, 0.916, 0.9592], ["O", 0.9905, 0.2715, 0.7411], ["Ta", 0.4983, 0.2445, 0.4873], ["O", 0.4784, 0.1535, 0.6258], ["Zr", 0.8855, 0.3794, 0.9205], ["O", 0.8064, 0.1296, 0.8101], ["Ta", 0.0775, 0.1214, 0.7335], ["O", 0.4329, 0.4052, 0.8031], ["O", 0.5055, 0.4353, 0.4683], ["Ta", 0.2997, 0.8826, 0.6927], ["O", 0.378, 0.3729, 0.9868], ["O", 0.6084, 0.8611, 0.8549], ["O", 0.5107, 0.6628, 0.8849], ["O", 0.806, 0.3659, 0.779], ["Ta", 0.4948, 0.2862, 0.587], ["O", 0.5686, 0.3584, 0.5348], ["O", 0.925, 0.0385, 0.7028], ["O", 0.8663, 0.8807, 0.9886], ["O", 0.9017, 0.5621, 0.7982], ["Ta", 0.1861, 0.236, 0.8304], ["O", 0.4621, 0.5862, 0.5397], ["Ta", 0.5435, 0.0796, 0.7335], ["O", 0.4742, 0.6721, 0.6243], ["O", 0.4538, 0.9576, 0.6976], ["O", 0.6942, 0.7098, 0.7654], ["O", 0.1355, 0.1235, 0.4449], ["Ta", 0.6231, 0.8494, 0.7968], ["O", 0.4864, 0.7192, 0.8008], ["O", 0.0238, 0.715, 0.6403], ["O", 0.6248, 0.6308, 0.9865], ["O", 0.0417, 0.9147, 0.8816], ["Ta", 0.3888, 0.1804, 0.8981], ["O", 0.0008, 0.5733, 0.4714], ["O", 0.1087, 0.1067, 0.9905], ["O", 0.3176, 0.8412, 0.8867], ["O", 0.6322, 0.613, 0.4504], ["O", 0.6186, 0.4009, 0.6155], ["Ta", 0.48, 0.3547, 0.751], ["O", 0.3358, 0.2643, 0.4642], ["O", 0.5077, 0.9729, 0.7822], ["O", 0.9928, 0.9326, 0.468], ["Ta", 0.671, 0.1242, 0.9174], ["O", 0.497, 0.0235, 0.9034], ["Ta", 0.1963, 0.5034, 0.8932], ["O", 0.3636, 0.393, 0.5925], ["O", 0.3719, 0.8821, 0.4447], ["O", 0.5913, 0.915, 0.6056], ["O", 0.9135, 0.2398, 0.6141], ["O", 0.2934, 0.7196, 0.7153], ["Zr", 0.621, 0.5294, 0.5179], ["O", 0.4471, 0.18, 0.5405], ["O", 0.8469, 0.5228, 0.7216], ["O", 0.783, 0.4445, 0.548], ["Ta", 0.1004, 0.8073, 0.5993], ["O", 0.2306, 0.5136, 0.9511], ["O", 0.0426, 0.7541, 0.9577], ["Zr", 0.8821, 0.6315, 0.6724], ["O", 0.7966, 0.0423, 0.8876], ["O", 0.281, 0.1364, 0.9343], ["Ta", 0.4794, 0.8433, 0.8999], ["O", 0.5061, 0.0782, 0.466], ["O", 0.5144, 0.229, 0.9453], ["Ta", 0.7835, 0.3692, 0.5991], ["O", 0.2437, 0.8706, 0.6391], ["O", 0.0864, 0.5206, 0.7247], ["O", 0.6777, 0.6758, 0.5601], ["O", 0.1908, 0.9738, 0.7224], ["O", 0.0501, 0.1557, 0.8486], ["O", 0.4219, 0.1997, 0.724], ["Ta", 0.7206, 0.266, 0.8221], ["O", 0.2246, 0.7081, 0.576], ["O", 0.3104, 0.5539, 0.8484], ["O", 0.7596, 0.2487, 0.9394]]}, "definitions": "The barrier for holes is the channel's valence edge less the insulator's, and that for electrons is the insulator's conduction edge less the channel's. By our own rule, the glass's valence edge passes over one filled level for every 20 anions, which in oxides usually puts it 0.2 to 0.7 eV under the highest, and with nitrogen can put it further. Its conduction edge passes over up to as many empty levels that are spread over fewer than ten atoms.", "run_times": ["r²SCAN and HSE06 on the channel's crystal in our DFT code (8 atoms): 26 s on 16 vCPUs (Intel Xeon).", "melt, quench and vibrations of the glass with PET-MAD, 6 runs (102 atoms): 1,715 to 2,335 s each on 4 vCPUs (AMD EPYC).", "r²SCAN relaxation of the glass in our DFT code, 6 runs (102 atoms): 155 to 706 s each on 16 vCPUs (AMD EPYC, Intel Xeon).", "levels of the glass in our DFT code, once with HSE06 and twice with dielectric-dependent PBE0, 6 runs (102 atoms): 249 to 494 s each on 16 vCPUs (AMD EPYC, Intel Xeon).", "melt and quench of the insulator on the channel with PET-MAD, 10 runs (206 atoms): 583 to 1,269 s each on 16 vCPUs (AMD EPYC, Intel Xeon).", "r²SCAN relaxation of the stack in our DFT code, 10 runs (206 atoms): 92 to 296 s each on 16 vCPUs (AMD EPYC, Intel Xeon)."]}